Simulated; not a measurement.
{"formula": "Ag6Te2Se", "space_group": "C2/c", "property": "Bader charges", "method": {"name": "r²SCAN+rVV10, with Bader's analysis of the density", "program": "our DFT code", "known_error": "In our tests on over 100 crystals, our DFT code's and VASP's mean charges of an element differed by 0.01 e in the median, and by about 0.3 e at most, in perchlorates, where our DFT code's match a calculation with all the electrons."}, "notes": ["Sites are numbered by element in the order of the structure's list, and are given only where an element's atoms differ by 0.05 e or more.", "A Bader charge is not an oxidation state: in a salt it's usually smaller, and in an alloy it also counts how the atoms share the space.", "Our own script averages the atoms' charges, and gives any maximum of the density on a bond between two like atoms of a non-metal or metalloid to those atoms.", "Electrons between the atoms, as in an electride, count as an atom's unless the density has a maximum there.", "The values leave out spin–orbit coupling.", "The remaining notes are on the crystal's structure and ground state.", "The ground state's band edges weren't searched for again with spin–orbit coupling, so its gap with that may be too wide. The ground state's two gaps alone don't show whether spin–orbit coupling has inverted the bands.", "r²SCAN+rVV10 puts Cu's and Ag's filled d levels too high, so such a compound's gap is typically 0.6 to 1.1 eV too narrow, and can close."], "caution": "The crystal's structure or ground state is in some doubt; see the notes after the results.", "structure": {"cell": {"a": 11.947, "b": 13.811, "c": 4.949, "beta": 98.22}, "sites": [["Ag", "8f", 0.0685, 0.175, 0.5359], ["Ag", "8f", 0.1978, 0.2968, 0.2454], ["Ag", "8f", 0.1156, 0.3771, 0.7314], ["Te", "8f", 0.1576, 0.0975, 1.0682], ["Se", "4e", 0, 0.4056, 0.25]], "relaxed_in": "r²SCAN+rVV10", "starting_structure": "a calculated one from the Alexandria database"}, "values": {"mean_charges_e": {"Ag": 0.18, "Te": -0.26, "Se": -0.57}, "charges_of_unlike_sites_e": {"Ag1": 0.15, "Ag2": 0.16, "Ag3": 0.23}, "mean_basin_volumes_Å3": {"Ag": 19.1, "Te": 31.2, "Se": 25.2}}, "ground_state": {"method": "r²SCAN+rVV10", "program": "our DFT code", "energy_above_hull_meV_per_atom": 67, "magnetic_order": "none"}, "notes_on_the_results": {"notes": ["The remaining notes are on the crystal's structure and ground state.", "The crystal's relaxation moved far from the starting structure.", "Another structure of this formula, one from Alexandria in space group C2/m, lies 24 meV per atom below the crystal."]}, "run_times": {"this_property": ["Our DFT code, r²SCAN+rVV10 single point with Bader charges (18 atoms, 240 k-points): 63 s on 16 vCPUs (Intel Xeon)."]}}